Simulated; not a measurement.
{"title": "The residual resistivity of Mo (bcc) with W on sites of Mo, 25.0 for each 100 of all its sites", "composition, at.%": {"Mo": 75.0, "W": 25.0}, "the perfect crystal": "Mo (bcc), Im-3m (229)", "series": ["The residual resistivity of Mo (bcc) with W on sites of Mo", "The residual resistivity of Mo (bcc) with defects, about 25 for each 100 of all the crystal's sites", "The residual resistivity of metals with W on sites of the host, about 25 for each 100 of all the crystal's sites"], "method": "The Kubo–Greenwood formula, summed by our own script on the levels and velocities of plane-wave PAW DFT in VASP 6.6.1, in r²SCAN, PBEsol and LDA, all on structures that PBEsol relaxed at 400 eV on 2×2×2 k-points. Each method has one self-consistent run on each cell, on 8 other inequivalent k-points, at 400 eV, with a Gaussian smearing of 0.1 eV and the PBE PAW datasets Mo and W. The runs have no spin, and no moments were tried. A periodic cell conducts perfectly by itself, so each one's conductivity, as a mean over directions, was summed with an added scattering rate η of 0.1 to 0.5 eV (a Lorentzian's half width), and fitted to 1/(ρ + aη) + cη. The result is the cells' mean ρ, and the extrapolation is our own. The atoms are at rest, so it leaves out phonons, as well as grain boundaries, surfaces, spin–orbit coupling and localisation beyond the cell.", "structures found by": "Three supercells of different shapes each had 200 Mo sites. In each, 50 random Mo atoms were replaced by W. Each cell was shaken and relaxed on the learned potential PET-MAD, and PBEsol then relaxed its atoms and its cell. The disorder is frozen in, and wasn't annealed. We didn't calculate whether the crystal would hold so much, or would hold it in this form, so a real film may instead have other defects, clusters or a second phase.", "our tests": "We compared about 680 of our results with about 3 defects for each 100 sites, in PBEsol, with the dilute limit by another method and program, which they needn't match exactly. In hosts with ample carriers, about 530 defects with no spin gave a median of 0.99 times that limit, with four fifths between 0.78 and 1.22 times, and all between 0.3 and 2.5. Another 70 weak scatterers, whose limit is under 5 µΩ·cm, gave 0.8 to 2.3 times, and 34 that were run with spin 0.2 to 1.9. In semimetals and other hosts with few carriers, 46 gave 0.1 to 3.3 times. That leaves out the cases that we call unresolved and ten whose guests lay in another place, and no larger amount was compared. The functionals share these errors, so their spread is no bound on them.", "lab check": "This method narrowly passed its lab check on crystals. r²SCAN (or PBEsol, for three with moments) was off by a factor of 1.32 on average, where our limit for passing is 1.35, against the measured residual resistivities of 21 crystals with 2 to 26% of vacancies or solutes. It gave 0.6 to 1.3 times the measured value, but 3.5 times for one nitride whose perfect crystal is unstable. It put in the right order all ten pairs that differ only in amount, and whose measured values differ by over 20%. None had interstitials or exchanged atoms, and none was of NiAl, TiN, Ru, Mo, Rh or Ir.", "doubts": ["Spin–orbit coupling, which these values lack, raised the resistivity of a lone defect of their sort by 60% in our other runs.", "Some of these results are doubtful; see the notes after them."], "results": {"r²SCAN": {"the residual resistivity, in µΩ·cm": 1.1, "the same from each cell alone, µΩ·cm": [1.2, 1.1, 1.1], "the same from η of 0.2 to 0.6 eV, µΩ·cm": 1.4, "the same for the perfect crystal, which should give zero, µΩ·cm": 0.1, "states at the Fermi level, per eV and atom": 0.48, "the perfect crystal's states there": 0.52}, "PBEsol": {"the residual resistivity, in µΩ·cm": 1.1, "the same from each cell alone, µΩ·cm": [1.1, 1.1, 1.0], "the same from η of 0.2 to 0.6 eV, µΩ·cm": 1.3, "the same for the perfect crystal, which should give zero, µΩ·cm": 0.1, "states at the Fermi level, per eV and atom": 0.53, "the perfect crystal's states there": 0.57}, "LDA": {"the residual resistivity, in µΩ·cm": 0.99, "the same from each cell alone, µΩ·cm": [1.0, 1.0, 0.94], "the same from η of 0.2 to 0.6 eV, µΩ·cm": 1.2, "the same for the perfect crystal, which should give zero, µΩ·cm": 0.1, "states at the Fermi level, per eV and atom": 0.54, "the perfect crystal's states there": 0.57}}, "the methods' range, as % of their mean": 10, "the resistivity over the number of defects for each 100 of all the sites, µΩ·cm": {"r²SCAN": 0.044, "PBEsol": 0.044, "LDA": 0.04}, "each element's rough share of the states at the Fermi level within the atoms' spheres, in r²SCAN, %": {"Mo": 78, "W": 22}, "the relaxed cells, in PBEsol": {"density, g/cm³": 12.8, "the perfect crystal's density, g/cm³": 10.5, "swelling over the perfect crystal with as many sites, % by volume (unsure by 0.5 points or more)": 0.6, "the largest principal strain of any cell against the perfect crystal, at equal volumes, % (unsure by up to 2 points)": 0.2, "rms move of the atoms from their sites, Å": 0.0, "shortest and typical distance from an atom of the first element to the nearest of the second, Å": {"W–W": [2.71, 2.71], "W–Mo": [2.7, 2.71], "Mo–Mo": [2.7, 2.7]}}, "the first cell": {"vectors, Å": [[-3.131, -6.252, -12.511], [3.131, -12.5, 6.254], [-14.09, -1.562, 4.692]], "atoms, Å": [["Mo", -9.39, -18.75, -3.13], ["Mo", -7.83, -17.19, -4.69], ["Mo", -6.27, -15.63, -6.26], ["Mo", -6.26, -18.75, -3.13], ["Mo", -4.7, -17.19, -4.7], ["Mo", -3.13, -15.63, -6.26], ["Mo", -1.57, -14.06, -7.82], ["Mo", -1.57, -17.19, -4.69], ["Mo", -14.09, -14.07, -4.7], ["Mo", -12.52, -12.5, -6.26], ["Mo", -14.09, -17.19, -1.57], ["Mo", -12.53, -15.63, -3.13], ["Mo", -9.39, -12.5, -6.26], ["Mo", -7.83, -10.94, -7.82], ["Mo", -6.26, -9.38, -9.38], ["Mo", -12.53, -18.75, -0.01], ["Mo", -10.96, -17.19, -1.56], ["Mo", -6.26, -12.5, -6.26], ["Mo", -4.7, -10.95, -7.82], ["Mo", -7.83, -17.19, -1.56], ["Mo", -6.26, -15.63, -3.13], ["Mo", -3.13, -12.5, -6.26], ["Mo", -1.56, -10.94, -7.82], ["Mo", -4.7, -17.19, -1.57], ["Mo", -3.14, -15.63, -3.13], ["Mo", -1.57, -14.07, -4.7], ["Mo", 0.0, -15.63, -3.13], ["Mo", -14.09, -7.81, -7.82], ["Mo", -14.09, -10.94, -4.7], ["Mo", -12.53, -9.38, -6.26], ["Mo", -12.52, -12.5, -3.13], ["Mo", -10.96, -10.94, -4.69], ["Mo", -9.39, -9.38, -6.26], ["Mo", -7.83, -7.81, -7.82], ["Mo", -6.27, -6.25, -9.39], ["Mo", -12.53, -15.63, 0.0], ["Mo", -10.96, -14.06, -1.56], ["Mo", -7.83, -10.94, -4.7], ["Mo", -4.7, -7.81, -7.82], ["Mo", -3.13, -6.25, -9.39], ["Mo", -10.96, -17.19, 1.56], ["Mo", -6.27, -12.5, -3.13], ["Mo", -4.7, -10.93, -4.69], ["Mo", -3.13, -9.38, -6.26], ["Mo", -7.82, -17.19, 1.56], ["Mo", -6.26, -15.63, 0.0], ["Mo", -1.56, -10.94, -4.7], ["Mo", -1.56, -14.07, -1.57], ["Mo", 0.0, -12.5, -3.14], ["Mo", -14.09, -7.81, -4.7], ["Mo", -12.52, -6.25, -6.25], ["Mo", -14.09, -10.94, -1.56], ["Mo", -10.96, -7.82, -4.69], ["Mo", -9.39, -6.25, -6.26], ["Mo", -12.52, -12.5, 0.0], ["Mo", -10.96, -10.93, -1.56], ["Mo", -9.39, -9.38, -3.13], ["Mo", -7.83, -7.82, -4.69], ["Mo", -4.7, -4.68, -7.82], ["Mo", -12.53, -15.62, 3.12], ["Mo", -10.96, -14.06, 1.56], ["Mo", -9.39, -12.5, 0.0], ["Mo", -7.83, -10.94, -1.56], ["Mo", -6.27, -9.38, -3.13], ["Mo", -7.83, -14.06, 1.56], ["Mo", -6.26, -12.5, 0.0], ["Mo", -3.13, -9.38, -3.13], ["Mo", -1.56, -7.81, -4.7], ["Mo", -6.26, -15.63, 3.13], ["Mo", -4.7, -14.06, 1.57], ["Mo", -1.56, -14.07, 1.57], ["Mo", 0.0, -12.51, 0.0], ["Mo", 1.56, -14.06, 1.57], ["Mo", -15.66, -6.25, -3.13], ["Mo", -14.09, -7.81, -1.57], ["Mo", -12.52, -9.37, 0.0], ["Mo", -9.39, -6.26, -3.13], ["Mo", -7.83, -4.69, -4.69], ["Mo", -12.53, -12.5, 3.12], ["Mo", -10.96, -10.94, 1.56], ["Mo", -9.39, -9.38, 0.0], ["Mo", -7.83, -7.81, -1.56], ["Mo", -6.26, -6.25, -3.12], ["Mo", -10.96, -14.06, 4.69], ["Mo", -9.39, -12.5, 3.12], ["Mo", -7.83, -10.94, 1.57], ["Mo", -6.26, -9.37, 0.0], ["Mo", -4.7, -7.81, -1.56], ["Mo", -1.57, -4.68, -4.69], ["Mo", -7.83, -14.06, 4.69], ["Mo", -6.26, -12.5, 3.13], ["Mo", -1.56, -7.81, -1.56], ["Mo", -3.13, -12.5, 3.13], ["Mo", -1.56, -10.94, 1.57], ["Mo", 0.0, -9.37, 0.0], ["Mo", -1.57, -14.06, 4.69], ["Mo", 0.0, -12.5, 3.13], ["Mo", -14.09, -4.68, -1.57], ["Mo", -14.09, -7.81, 1.56], ["Mo", -9.39, -6.25, 0.0], ["Mo", -7.83, -4.69, -1.56], ["Mo", -10.96, -10.94, 4.69], ["Mo", -7.83, -7.81, 1.57], ["Mo", -6.26, -6.25, 0.0], ["Mo", -4.7, -4.69, -1.56], ["Mo", -3.13, -3.13, -3.12], ["Mo", -7.83, -10.94, 4.69], ["Mo", -6.27, -9.37, 3.13], ["Mo", -4.7, -7.81, 1.57], ["Mo", -3.13, -6.26, 0.0], ["Mo", -1.56, -4.69, -1.56], ["Mo", -7.83, -14.06, 7.82], ["Mo", -6.26, -12.5, 6.25], ["Mo", -4.7, -10.94, 4.69], ["Mo", -3.13, -9.37, 3.13], ["Mo", -1.56, -7.81, 1.57], ["Mo", 0.0, -6.25, 0.0], ["Mo", -3.13, -12.5, 6.25], ["Mo", 0.0, -9.37, 3.13], ["Mo", 0.0, -12.5, 6.25], ["Mo", 1.56, -10.93, 4.69], ["Mo", -14.09, -4.68, 1.57], ["Mo", -12.53, -6.25, 3.13], ["Mo", -10.96, -4.69, 1.57], ["Mo", -12.53, -9.37, 6.25], ["Mo", -10.96, -7.81, 4.69], ["Mo", -9.39, -6.25, 3.13], ["Mo", -7.82, -4.69, 1.57], ["Mo", -6.26, -3.13, 0.0], ["Mo", -10.96, -10.94, 7.82], ["Mo", -7.83, -7.81, 4.69], ["Mo", -6.26, -6.25, 3.13], ["Mo", -4.69, -4.69, 1.56], ["Mo", -3.14, -3.13, 0.0], ["Mo", -1.57, -1.57, -1.56], ["Mo", -7.83, -10.94, 7.82], ["Mo", -6.26, -9.38, 6.25], ["Mo", -4.7, -7.81, 4.69], ["Mo", -3.13, -6.25, 3.13], ["Mo", -1.57, -4.69, 1.56], ["Mo", 0.0, -3.13, 0.0], ["Mo", -1.57, -7.81, 4.69], ["Mo", 0.0, -6.25, 3.13], ["Mo", -12.52, -3.13, 3.13], ["Mo", -12.52, -6.25, 6.25], ["Mo", -10.96, -4.69, 4.69], ["Mo", -9.39, -3.13, 3.13], ["Mo", -7.83, -4.69, 4.69], ["Mo", -6.26, -3.13, 3.13], ["Mo", 3.13, -12.5, 6.25], ["W", -10.96, -14.06, -4.7], ["W", -4.7, -7.81, -10.95], ["W", -9.39, -15.63, -3.12], ["W", -7.83, -14.06, -4.7], ["W", -3.13, -9.38, -9.38], ["W", -4.7, -14.06, -4.7], ["W", -15.66, -9.38, -6.26], ["W", -10.96, -7.81, -7.82], ["W", -14.09, -14.06, -1.57], ["W", -9.39, -12.5, -3.13], ["W", -6.27, -9.38, -6.26], ["W", -9.39, -15.63, 0.0], ["W", -7.82, -14.06, -1.56], ["W", -15.65, -9.38, -3.13], ["W", -4.7, -14.07, -1.57], ["W", -3.13, -12.5, -3.13], ["W", -3.13, -15.63, 0.0], ["W", 0.01, -15.63, -0.01], ["W", -12.53, -9.38, -3.13], ["W", -6.27, -6.25, -6.26], ["W", -4.7, -7.82, -4.69], ["W", -3.13, -6.25, -6.26], ["W", -9.4, -15.63, 3.12], ["W", -4.7, -10.94, -1.56], ["W", -3.13, -12.5, 0.0], ["W", -1.56, -10.94, -1.57], ["W", -14.09, -10.94, 1.56], ["W", -12.53, -6.25, -3.13], ["W", -10.95, -7.81, -1.56], ["W", -4.69, -4.69, -4.69], ["W", -3.12, -6.25, -3.12], ["W", -9.39, -15.63, 6.25], ["W", -4.7, -10.94, 1.57], ["W", -3.13, -9.37, 0.01], ["W", -4.7, -14.06, 4.69], ["W", 1.56, -10.94, 1.56], ["W", -12.53, -6.24, 0.0], ["W", -10.95, -4.69, -1.57], ["W", -12.52, -9.37, 3.13], ["W", -10.96, -7.81, 1.56], ["W", -6.27, -3.12, -3.12], ["W", -9.39, -9.38, 3.13], ["W", -10.96, -14.07, 7.82], ["W", -9.39, -12.5, 6.26], ["W", -1.56, -10.93, 4.69], ["W", -9.39, -3.13, 0.0], ["W", -9.39, -9.38, 6.25], ["W", -9.39, -12.5, 9.39], ["W", -7.82, -1.56, 1.57], ["W", -4.69, -1.56, 1.56]]}, "notes_on_the_results": {"doubts": ["In r²SCAN, PBEsol and LDA a higher range of η moves the value by over 20%."]}, "run_times": ["relaxations with the learned potential PET-MAD, and not DFT, 4 runs (200 atoms): 15 to 41 s each on 4 vCPUs (AMD EPYC, Intel Xeon).", "PBEsol relaxation, in VASP, 8 runs (200 atoms): 426 to 1,697 s each on 32 vCPUs (AMD EPYC).", "r²SCAN single point with optical matrix elements, in VASP, 6 runs (200 atoms): 1,785 to 2,884 s each on 32 vCPUs (AMD EPYC).", "PBEsol single point with optical matrix elements, in VASP, 6 runs (200 atoms): 1,168 to 2,892 s each on 32 vCPUs (AMD EPYC, Intel Xeon).", "LDA single point with optical matrix elements, in VASP, 6 runs (200 atoms): 1,130 to 3,102 s each on 32 vCPUs (AMD EPYC)."]}